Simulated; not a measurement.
{"formula": "GaAlAs2", "space_group": "P-4m2", "property": "a dopant's or impurity's charge states, levels and formation energy", "of": {"defect": "Fe on Al's site"}, "series": ["Guests on Al's site in GaAlAs2 (P-4m2)", "Fe on Al's site in different crystals"], "results": {"r²SCAN": {"method": {"name": "r²SCAN supercell at one k-point, searched from several starting structures in PBEsol, corrected for its size, and set against HSE06's band edges, with the energies of the states that are stable or nearly so from a larger supercell of 96 atoms at four k-points", "program": "VASP 6.6.1 for the supercells and the alignment of the band edges, and our DFT code for the host's permittivities, gap in HSE06 and competing phases, with our own scripts for the search, the relaxations and the size correction", "known_error": "As it's run here, against 45 measured levels of 3d metals on a site (19 in Si or Ge), this method was 0.21 eV off on average, or 17% of the gap (101% at worst), and mostly too high, where guessing mid-gap is 24% off. Any that it didn't find in the gap (8) count as at its edge. That missed our pass mark, since it often mistook the change from one guest to another. As it's run here, 30 levels of 3d metals were 0.19 eV from measured ones on average, or 22% of their mean depth, and mostly too high. Any that it didn't find in the gap (1) count as at its edge. The tests of the method as it's run here weren't blind: the calculation, and our rules for which values count, were refined after results on those cases had been seen, though nothing was fitted to them. With earlier builds and no larger supercell, a blind test passed our mark on 28 levels of Ti to Cu, nearly all in tetrahedral semiconductors, whose depths were 0.18 eV from measured ones on average (21% of the mean depth), though both in gaps of over 3.5 eV were 0.8 eV too high. Formation energies were checked only for 8 interstitial 3d metals in Si, and were 0.43 eV (16%) from measured ones on average, and mostly too low.", "formation_energies": "They are VASP's, all lowered by 0.01 eV, which is our DFT code's difference from it on single points at a charge of −1, each with its own elements. That is because VASP's PAW files here are lighter."}, "values": {"host_band_gap_in_HSE06_eV": 1.85, "stable_charges": [0, -1], "transition_levels": [{"charges": "0/-1", "above_valence_band_eV": 0.91, "below_conduction_band_eV": 0.93}], "formation_energy_with_fermi_level_at_valence_band_top_eV": {"+1": 1.06, "0": 0.94, "-1": 1.86, "-2": 3.8}, "formation_energy_with_fermi_level_in_mid_gap_eV": 0.94, "growth_for_these_energies": {"favours_the_defect": "most", "chemical_potentials_from_elements_at_0_K_eV": {"Fe": -0.04, "Al": -1.07}, "in_equilibrium_with": ["solid FeAs from the Materials Project", "solid AlAs from the Materials Project"]}, "unpaired_electrons": {"0": 5, "-1": 4}}, "bader_charges": {"method": "Bader's partition of r²SCAN's density in our DFT code, on VASP's structures and spins, in units of e. They are usually much smaller than formal charges.", "by_the_cell's_charge": {"0": {"guest": 0.85, "atom_that_it_replaces": 2.11, "nearest_neighbours": [{"element": "As", "count": 4, "mean_charge": -1.14, "in_the_perfect_crystal": -1.45}]}, "−1": {"guest": 0.74, "atom_that_it_replaces": 2.11, "nearest_neighbours": [{"element": "As", "count": 4, "mean_charge": -1.17, "in_the_perfect_crystal": -1.45}]}}}, "second_code": {"method": "Our DFT code repeated the stable states in r²SCAN as single points on VASP's structures and spins, with its own PAW files and its own energies of the elements. It then searched each for a lower electronic state, with the spin free and the atoms held. The structures, the band edges, any change in a larger supercell and any hydrogen-like estimate are taken from the first calculation, so those aren't checked.", "levels_above_valence_band": {"(0/−1)": {"VASP_eV": 0.91, "dft_eV": 0.91, "difference_as_percent_of_the_gap": -0.5}}, "formation_energy_from_the_elements_in_mid_gap": {"VASP_eV": 1.98, "dft_eV": 1.97, "difference_as_percent": -0.5}, "search_by_charge": {"0": "It found no state more than 0.05 eV lower.", "−1": "It found no state more than 0.05 eV lower."}}}, "HSE06": {"method": {"name": "HSE06 supercell at one k-point, with the atoms relaxed from where r²SCAN left them after a search in PBEsol, and corrected for its size, with r²SCAN's changes of energy in a larger supercell of 96 atoms at four k-points", "program": "Our DFT code, after the semilocal runs in VASP 6.6.1, with our own scripts for the search, the relaxations and the size correction", "known_error": "As it's run here, against 45 measured levels of 3d metals on a site (19 in Si or Ge), this method was 0.18 eV off on average, or 16% of the gap (101% at worst), where guessing mid-gap is 24% off. Any that it didn't find in the gap (7) count as at its edge. That missed our pass mark, since it often mistook the change from one guest to another. As it's run here, 30 levels of 3d metals were 0.18 eV from measured ones on average, or 21% of their mean depth. Any that it didn't find in the gap (5) count as at its edge. The tests of the method as it's run here weren't blind: the calculation, and our rules for which values count, were refined after results on those cases had been seen, though nothing was fitted to them."}, "values": {"host_band_gap_eV": 1.85, "stable_charges": [0, -1], "transition_levels": [{"charges": "0/-1", "above_valence_band_eV": 0.58, "below_conduction_band_eV": 1.27}], "capture_of_a_carrier": {"check_of_the_relaxation_energy": {"method": "r²SCAN in VASP, on its own structures, corrected for each cell's size", "in_the_first_supercell_at_one_k_point_eV": 0.15, "in_96_atoms_with_four_k_points_eV": 0.09, "note": "If the defect's level is nearly degenerate, those four can hide a real Jahn–Teller distortion, and that cell's value may itself be too low."}, "doubt": "In r²SCAN a larger supercell with four k-points makes the relaxation energy 40% lower. If the defect's level is nearly degenerate, those four can hide a real Jahn–Teller distortion, and that cell's value may itself be too low. Neither cell's value is known to be right. This capture's own is the first cell's, so it and the distance, Huang–Rhys factor, barrier and emission that go with it can't be trusted. The zero-phonon line doesn't depend on it.", "charge_before": 0, "captures": "electron", "zero_phonon_line_eV": 1.27, "relaxation_energy_eV": 0.11, "mean_phonon_energy_meV": null, "huang_rhys_factor": null, "classical_barrier_to_nonradiative_capture_eV": null, "emission_peak_if_radiative_eV": null, "emission_width_at_300_K_eV": null}}}, "DD-RSH-CAM": {"method": {"name": "DD-RSH-CAM supercell at one k-point, with the atoms relaxed from where r²SCAN left them after a search in PBEsol, and corrected for its size, with r²SCAN's changes of energy in a larger supercell of 96 atoms at four k-points", "program": "Our DFT code, after the semilocal runs in VASP 6.6.1, with our own scripts for the search, the relaxations and the size correction", "known_error": "As it's run here, against 42 measured levels of 3d metals on a site (19 in Si or Ge), this method was 0.23 eV off on average, or 19% of the gap (89% at worst), where guessing mid-gap is 24% off. Any that it didn't find in the gap (7) count as at its edge. That missed our pass mark, since it often mistook the change from one guest to another. It gave no value for 3 more. As it's run here, 27 levels of 3d metals were 0.44 eV from measured ones on average, or 51% of their mean depth. We count that as a miss. Any that it didn't find in the gap (7) count as at its edge. It gave no value for 3 more, which may be the harder ones. The tests of the method as it's run here weren't blind: the calculation, and our rules for which values count, were refined after results on those cases had been seen, though nothing was fitted to them."}, "values": {"host_band_gap_eV": 2.01, "stable_charges": [0, -1], "transition_levels": [{"charges": "0/-1", "above_valence_band_eV": 0.6, "below_conduction_band_eV": 1.41}], "capture_of_a_carrier": {"check_of_the_relaxation_energy": {"method": "r²SCAN in VASP, on its own structures, corrected for each cell's size", "in_the_first_supercell_at_one_k_point_eV": 0.15, "in_96_atoms_with_four_k_points_eV": 0.09, "note": "If the defect's level is nearly degenerate, those four can hide a real Jahn–Teller distortion, and that cell's value may itself be too low."}, "doubt": "In r²SCAN a larger supercell with four k-points makes the relaxation energy 40% lower. If the defect's level is nearly degenerate, those four can hide a real Jahn–Teller distortion, and that cell's value may itself be too low. Neither cell's value is known to be right. This capture's own is the first cell's, so it and the distance, Huang–Rhys factor, barrier and emission that go with it can't be trusted. The zero-phonon line doesn't depend on it.", "charge_before": 0, "captures": "electron", "zero_phonon_line_eV": 1.41, "relaxation_energy_eV": 0.13, "mean_phonon_energy_meV": 32, "huang_rhys_factor": null, "classical_barrier_to_nonradiative_capture_eV": null, "emission_peak_if_radiative_eV": null, "emission_width_at_300_K_eV": null}}}}, "formation_energy_from_the_elements_in_mid_gap": {"about": "The guest comes from its element at 0 K, and any atom that it replaces returns to its own, so no compound limits their chemical potentials. The Fermi level is in the middle of HSE06's gap, and each method has its own lowest charge there. The elements have r²SCAN's structures and magnetic orders in each method, but for weak moments and moves worth under 0.05 eV, and any change that r²SCAN found in a larger supercell is added in each. Unless it's noted otherwise, the r²SCAN and rev-vdW-DF2 values are VASP's, shifted by our DFT code's difference from it on single points in r²SCAN. The HSE06 value comes from the same code and supercells as its levels, with no dispersion forces. The rev-vdW-DF2 value comes from single points in VASP on r²SCAN's structures and spins, at each charge within 0.5 eV of the lowest in r²SCAN. HSE06's and rev-vdW-DF2's formation energies haven't been checked against measurements. HSE06's value rests on elemental Fe, and a hybrid is poorly suited to a magnetic metal.", "r²SCAN": {"program": "VASP, shifted towards our DFT code", "charge": -1, "energy_eV": 1.97}, "HSE06": {"program": "our DFT code", "charge": -1, "energy_eV": 1.32, "by_charge_with_fermi_level_at_valence_band_top_eV": {"0": 1.67, "−1": 2.25}}, "rev-vdW-DF2": {"program": "VASP, shifted towards our DFT code", "charge": -1, "energy_eV": 2.18}, "agreement": {"on_the_sign": "they agree", "spread_eV": 0.86, "spread_as_percent_of_the_mean_size": 47}}, "explaining_quantities": {"about": "These are for the first supercell, and the charges that came out stable, except those whose energy is only an estimate. Each functional relaxes from the last one's structure, and stops once it's predicted to gain under 8 meV more (16 in r²SCAN, after its first step), so distances may be a few hundredths of an Å off its own minimum, or still the last one's. One k-point can split bonds that should be equal, by as much as 6% for a soft centre in a narrow gap, and so a splitting of that size doesn't show a real distortion. A guest's move off its site may be false too. Orbitals are Kohn–Sham ones at the supercell's one k-point, which misses the band edges, and count from that functional's own valence-band top with no correction for the cell's charge, so they aren't transition levels. The nearest atoms needn't all be bonded.", "host_band_edges_on_r²SCAN's_structure_with_the_mean_potentials_aligned": {"r²SCAN": {"valence_band_top_eV": 0.0, "conduction_band_bottom_eV": 1.45}, "HSE06": {"valence_band_top_eV": -0.2, "conduction_band_bottom_eV": 1.65}}, "host_static_permittivity_in_r²SCAN_principal_values": [11.8, 11.8, 11.8], "r²SCAN": {"moments_and_shares": "within VASP's atomic spheres", "nearest_atoms_of_the_replaced_atom_Å": {"As": [2.45, 2.45, 2.46, 2.45]}, "by_charge": {"0": {"nearest_atoms_Å": {"As": [2.42, 2.43, 2.43, 2.43]}, "guest_off_its_site_Å": 0.01, "largest_move_of_a_host_atom_Å": 0.03, "the_cell's_moment_μB": 5, "moment_on_the_guest_μB": 3.58, "highest_filled_orbital": {"eV": 0.05, "percent_on_the_guest": 9}, "lowest_empty_orbital": {"eV": 0.89, "percent_on_the_guest": 87}}, "-1": {"nearest_atoms_Å": {"As": [2.42, 2.42, 2.42, 2.42]}, "guest_off_its_site_Å": 0.01, "largest_move_of_a_host_atom_Å": 0.04, "the_cell's_moment_μB": 4, "moment_on_the_guest_μB": 3.27, "highest_filled_orbital": {"eV": 0.6, "percent_on_the_guest": 86}, "lowest_empty_orbital": {"eV": 1.48, "percent_on_the_guest": 87}}}}, "HSE06": {"moments_and_shares": "Hirshfeld's and Voronoi's, in our DFT code", "nearest_atoms_of_the_replaced_atom_Å": {"As": [2.45, 2.45, 2.46, 2.45]}, "by_charge": {"0": {"nearest_atoms_Å": {"As": [2.44, 2.44, 2.45, 2.45]}, "guest_off_its_site_Å": 0.01, "largest_move_of_a_host_atom_Å": 0.02, "the_cell's_moment_μB": 5, "moment_on_the_guest_μB": 3.86, "highest_filled_orbital": {"eV": -0.05, "percent_on_the_guest": 3}, "lowest_empty_orbital": {"eV": 1.47, "percent_on_the_guest": 51}}, "-1": {"nearest_atoms_Å": {"As": [2.46, 2.46, 2.46, 2.46]}, "guest_off_its_site_Å": 0.01, "largest_move_of_a_host_atom_Å": 0.04, "the_cell's_moment_μB": 4, "moment_on_the_guest_μB": 3.54, "highest_filled_orbital": {"eV": 0.09, "percent_on_the_guest": 6}, "lowest_empty_orbital": {"eV": 2.4, "percent_on_the_guest": 21}}}}, "DD-RSH-CAM": {"moments_and_shares": "Hirshfeld's and Voronoi's, in our DFT code", "nearest_atoms_of_the_replaced_atom_Å": {"As": [2.45, 2.45, 2.45, 2.45]}, "by_charge": {"0": {"nearest_atoms_Å": {"As": [2.47, 2.47, 2.47, 2.47]}, "guest_off_its_site_Å": 0.01, "largest_move_of_a_host_atom_Å": 0.03, "the_cell's_moment_μB": 5, "moment_on_the_guest_μB": 4.26, "highest_filled_orbital": {"eV": -0.09, "percent_on_the_guest": 2}, "lowest_empty_orbital": {"eV": 1.96, "percent_on_the_guest": 53}}, "-1": {"nearest_atoms_Å": {"As": [2.5, 2.5, 2.5, 2.51]}, "guest_off_its_site_Å": 0.01, "largest_move_of_a_host_atom_Å": 0.06, "the_cell's_moment_μB": 4, "moment_on_the_guest_μB": 3.77, "highest_filled_orbital": {"eV": 0.05, "percent_on_the_guest": 4}, "lowest_empty_orbital": {"eV": 2.58, "percent_on_the_guest": 3}}}}}, "structure": {"host": {"relaxed_in": "r²SCAN", "relaxed_by": "our DFT code", "cell": {"a": 4.014, "c": 5.669}, "sites": [["Ga", "1a", 0, 0, 0], ["Al", "1c", 0.5, 0.5, 0.5], ["As", "2g", 0, 0.5, 0.2507]], "starting_structure": "an ordered model of a disordered alloy, made by putting other elements into a structure from the Materials Project or the Crystallography Open Database and relaxing it with the learned potential PET-OMat"}, "defect_in_r²SCAN": {"supercell_vectors_Å": [[-4.014, -8.028, -5.669], [4.014, -8.028, 5.669], [-8.028, 4.014, 5.669]], "the_16_nearest_atoms_from_the_guest_by_charge_Å": {"0": [["As", 1.98, -0.01, -1.4], ["As", -1.98, 0.0, -1.4], ["As", 0.0, -2.0, 1.39], ["As", 0.0, 1.99, 1.39], ["Ga", 2.0, 2.01, 2.83], ["Ga", 2.0, -2.01, 2.82], ["Al", 4.0, -0.01, -0.01], ["Ga", -2.01, 2.0, 2.83], ["Ga", -2.0, -2.0, -2.84], ["Ga", -2.01, -2.01, 2.83], ["Ga", -2.01, 2.0, -2.84], ["Ga", 2.01, 2.0, -2.84], ["Al", -4.01, 0.0, 0.0], ["Al", 0.01, 4.01, -0.01], ["Ga", 2.0, -2.01, -2.84], ["Al", 0.0, -4.02, -0.01]], "-1": [["As", 0.0, 1.98, 1.4], ["As", -1.97, 0.0, -1.41], ["As", 0.0, -1.98, 1.4], ["As", 1.97, -0.01, -1.41], ["Al", 0.01, 3.99, 0.01], ["Al", 3.99, 0.0, -0.02], ["Al", -3.99, 0.0, -0.03], ["Al", 0.0, -3.99, 0.01], ["Ga", -1.98, 2.02, 2.82], ["Ga", 1.98, -2.03, 2.82], ["Ga", -2.01, -1.99, -2.83], ["Ga", 1.98, 2.03, 2.82], ["Ga", -1.99, -2.02, 2.82], ["Ga", -2.01, 1.98, -2.83], ["Ga", 2.02, 1.97, -2.84], ["Ga", 2.03, -1.99, -2.84]]}}}, "notes": {"on all the methods": ["Charges from +1 to −3 were calculated, in a supercell of 48 atoms whose images lie 10.6 Å apart. There, at one mean-value k-point, away from Γ, VASP relaxed 42 defect structures with PBEsol, and then, with r²SCAN, the best at each charge that the defect held. A relaxation stops, often at its first step in the second functional, once it is predicted to gain under 4 meV more in the first or 8 meV in the second (16 after its first step), and that gain is counted. One that runs out of steps may have up to 50 meV left. The size correction (after Kumagai and Oba) uses a static permittivity of 11.8. Of the structures in PBEsol, 16 began from random distortions, at charges of +1, 0, −1 and −2. Where PBEsol left other forms near the best there, the lowest few were relaxed in r²SCAN too. That stage found no clearly lower state that is counted.", "Only the nearest neighbours are listed, so longer bonds may be left out.", "Every value leaves out spin–orbit coupling, which in r²SCAN narrows the host's gap by 0.10 eV (7%).", "The host was relaxed with its symmetry kept. On a coarser k-mesh that both codes took, VASP's gap with the supercell's PAW files differs from our DFT code's in HSE06 by −0.003 eV (−0.2%), and in DD-RSH-CAM by −0.003 eV (−0.2%).", "DD-RSH-CAM's share of exact exchange comes from the electronic permittivity in r²SCAN, and wasn't made self-consistent. Fitted to the screening in the random-phase approximation on r²SCAN's bands, its inverse range is 1.20 Å⁻¹.", "The search can still miss a lower structure. In 91 settled defects of a random sample, twelve further random starting structures at each charge that they held lowered the least energy at some Fermi level by over 0.1 eV in 11, in r²SCAN's first supercell. The median of those falls was 0.4 eV (17% of the gap), and the largest 1.9 eV. Counting unstable charges too, 27 of 424 states fell by over 0.1 eV. This record's values include no such further random structures.", "To scale any error here, 0.1 eV is 5.4% of this crystal's gap in HSE06. The tests and other runs of ours that the methods' notes cite mostly used earlier builds of the programs."], "on r²SCAN": ["Aligned by the mean electrostatic potential, HSE06's valence-band top lies 0.20 eV below r²SCAN's, and its conduction-band bottom 0.19 eV above r²SCAN's, whose gap is 1.45 eV with the supercell's settings. Unless it is said below, a deep level stays put while those edges move, so its depth changes by that edge's shift.", "With r²SCAN, VASP also relaxed the states that are stable or nearly so in a larger supercell, of 96 atoms whose images lie 13.9 Å apart, and corrected them likewise. That changed their energies by +0.14 eV at +1, +0.04 eV at 0, +0.01 eV at −1 and −0.02 eV at −2. In that cell they and the perfect crystal were last relaxed with four k-points in place of one, which by itself changed their energies by up to 0.04 eV, except that a state with a trapped or a widely spread carrier kept one, and takes that change from a state without it. The results include those changes, while the structures and the relaxation that follows a capture are the first cell's. Any other charge takes the change of the nearest one that was repeated. Counting from the valence-band top, the first cell alone gave (0/−1) at 0.94 eV.", "No positive state was found to be stable in the gap (though the crossing (+1/0) lies only 0.12 eV inside the valence band).", "At a charge of −1, with four unpaired electrons and 93% of the atoms' spin on one Fe, it has 4 As at 2.42 Å, where Al had 4 As at 2.45 Å. At a charge of 0, with five unpaired electrons and 85% of the atoms' spin on one Fe, it has 4 As at 2.43 Å, where Al had 4 As at 2.45 Å.", "These energies put the crystal 4 meV per atom above its competing phases of other formulas, which is within the functional's error, so it is taken as level with them, which narrows the chemical potentials' range or fixes them.", "At a charge of 0 the defect can capture an electron from the conduction-band bottom, which frees 0.93 eV. The atoms then move, by 0.9 amu^½ Å in mass-weighted distance, and give 0.15 eV to phonons. Of that relaxation, 0.04 eV is the correction for the cell's size, mostly for the ions' polarisation beyond it. The motion and its forces are only those within the cell. By the forces that set off that motion, the phonons' mean energy is 24 meV. Any error in HSE06's gap passes into these energies. This isn't the light of a transition within Fe's own d or f shells, which wasn't calculated. In our tests of an earlier version of this method in GaN, emission peaks were 0.15 to 0.9 eV too low, or 4 to 26% of its gap. In r²SCAN a larger supercell with four k-points makes the relaxation energy 40% lower. If the defect's level is nearly degenerate, those four can hide a real Jahn–Teller distortion, and that cell's value may itself be too low. Neither cell's value is known to be right. This capture's own is the first cell's, so it and the distance, Huang–Rhys factor, barrier and emission that go with it can't be trusted. The zero-phonon line doesn't depend on it.", "Where Fe has a partly filled d or f shell, its levels are less sure, since r²SCAN misplaces such a shell.", "With the Fermi level at the valence-band top, the formation energy is 6.85 eV at a charge of −3. By these runs that charge is never stable, and in a larger cell the defect may not keep it.", "At a charge of +1, where it isn't stable, the last carriers may be the band's own, which only so small a cell holds near the defect.", "The chemical potentials rest on energies at 0 K in r²SCAN, by our DFT code, of the elements, the host and any competing phases, each relaxed within its symmetry and searched for lower magnetic states in small cells. Those phases were picked from lists of known and predicted crystals by earlier calculations and learned potentials' estimates, so one may have been missed. Unmeasured cells that seem to be only the host with a little of the guest weren't counted.", "The formation energy depends only on the difference between the two chemical potentials, and other pairs may give the same."], "on HSE06": ["Our DFT code then relaxed the perfect cell and six of the defect's structures in HSE06, on the same lattice. The perfect cell's atoms hardly moved. The valence-band top and the gap of 1.85 eV are HSE06's by our DFT code for the crystal's own cell, whose atoms were relaxed likewise, but on a k-mesh and with its symmetry kept. That hardly changed the gap.", "At each structure's end our DFT code searched for a lower electronic state, with the net spin free. The atoms were held in that search, so it can miss a state that is lower only once they have moved. For the states that count it found none more than 0.03 eV lower.", "With r²SCAN, VASP also relaxed the states that are stable or nearly so in a larger supercell, of 96 atoms whose images lie 13.9 Å apart, and corrected them likewise. That changed their energies by +0.14 eV at +1, +0.04 eV at 0, +0.01 eV at −1 and −0.02 eV at −2. In that cell they and the perfect crystal were last relaxed with four k-points in place of one, which by itself changed their energies by up to 0.04 eV, except that a state with a trapped or a widely spread carrier kept one, and takes that change from a state without it. HSE06 wasn't run in that cell, and its energies at those charges are given the same changes. Any other charge takes the change of the nearest one that was repeated.", "As the Fermi level rises through the gap, the defect's charge goes from 0 to −1. (0/−1) lies 0.58 eV above the valence-band top and 1.27 eV below the conduction-band bottom. No positive state was found to be stable in the gap (though the crossing (+1/0) lies only 0.10 eV inside the valence band).", "Counting from the valence-band top, the study from r²SCAN's energies, in the same gap, has (0/−1) at 0.91 eV.", "At a charge of −1, with four unpaired electrons and 88% of the atoms' spin on one Fe, it has 4 As at 2.46 Å, where Al had 4 As at 2.45 Å. At a charge of 0, with five unpaired electrons and 77% of the atoms' spin on one Fe, it has 4 As at 2.45 Å, where Al had 4 As at 2.45 Å.", "In HSE06 some of the charge is in a band at a charge of −3, so that state is left out.", "The defect's own relaxation in HSE06 gained 0.02 eV at +1, 0.01 eV at 0, 0.03 eV at −1 and 0.03 eV at −2.", "At a charge of 0 the defect can capture an electron from the conduction-band bottom, which frees 1.27 eV. The atoms then move, by 1.0 amu^½ Å in mass-weighted distance, and give 0.11 eV to phonons. Of that relaxation, 0.04 eV is the correction for the cell's size, mostly for the ions' polarisation beyond it. The motion and its forces are only those within the cell. They relax too little within the cell for the phonons' energy to be told from noise. Any error in HSE06's gap passes into these energies. This isn't the light of a transition within Fe's own d or f shells, which wasn't calculated. This hybrid's light, as it's calculated here, wasn't checked against measurement. In r²SCAN a larger supercell with four k-points makes the relaxation energy 40% lower. If the defect's level is nearly degenerate, those four can hide a real Jahn–Teller distortion, and that cell's value may itself be too low. Neither cell's value is known to be right. This capture's own is the first cell's, so it and the distance, Huang–Rhys factor, barrier and emission that go with it can't be trusted. The zero-phonon line doesn't depend on it.", "Where Fe has a partly filled d or f shell, its levels are less sure, since its starting structures and spins come from semilocal functionals, and a hybrid too can misplace such a shell."], "on DD-RSH-CAM": ["Our DFT code then relaxed the perfect cell and six of the defect's structures in DD-RSH-CAM, on the same lattice. The perfect cell's atoms moved by up to 0.01 Å, which gained 0.01 eV, and the defect's structures were given the same moves beforehand. The valence-band top and the gap of 2.01 eV are DD-RSH-CAM's by our DFT code for the crystal's own cell, whose atoms were relaxed likewise, but on a k-mesh and with its symmetry kept. That narrowed the gap by 0.01 eV. DD-RSH-CAM's share of exact exchange falls from 100% at short range to 10% at long range, which is the inverse of the crystal's electronic permittivity, and is half way between at 0.4 Å.", "At each structure's end our DFT code searched for a lower electronic state, with the net spin free. The atoms were held in that search, so it can miss a state that is lower only once they have moved. At a charge of +1 it found a state 0.36 eV lower, with a net moment of 4.0 μB, which isn't counted, since a carrier is in a band or a wide orbital there, which gains too much by exchange with itself in so small a cell.", "With r²SCAN, VASP also relaxed the states that are stable or nearly so in a larger supercell, of 96 atoms whose images lie 13.9 Å apart, and corrected them likewise. That changed their energies by +0.14 eV at +1, +0.04 eV at 0, +0.01 eV at −1 and −0.02 eV at −2. In that cell they and the perfect crystal were last relaxed with four k-points in place of one, which by itself changed their energies by up to 0.04 eV, except that a state with a trapped or a widely spread carrier kept one, and takes that change from a state without it. DD-RSH-CAM wasn't run in that cell, and its energies at those charges are given the same changes. Any other charge takes the change of the nearest one that was repeated.", "As the Fermi level rises through the gap, the defect's charge goes from 0 to −1. (0/−1) lies 0.60 eV above the valence-band top and 1.41 eV below the conduction-band bottom. No positive state was found to be stable in the gap (though the crossing (+1/0) lies only 0.47 eV inside the valence band).", "Counting from the valence-band top, the study from r²SCAN's energies, in HSE06's gap of 1.8 eV, has (0/−1) at 0.91 eV. That puts (0/−1) 0.93 eV below HSE06's conduction-band bottom.", "At a charge of −1, with four unpaired electrons and 94% of the atoms' spin on one Fe, it has 4 As at 2.50 Å, where Al had 4 As at 2.45 Å. At a charge of 0, with five unpaired electrons and 85% of the atoms' spin on one Fe, it has 4 As at 2.47 Å, where Al had 4 As at 2.45 Å.", "In DD-RSH-CAM some of the charge is in a band at a charge of −2 and −3, so those are left out.", "The defect's own relaxation in DD-RSH-CAM gained 0.40 eV at +1, 0.05 eV at 0 and 0.13 eV at −1.", "At a charge of 0 the defect can capture an electron from the conduction-band bottom, which frees 1.41 eV. The atoms then move, by 1.1 amu^½ Å in mass-weighted distance, and give 0.13 eV to phonons. Of that relaxation, 0.04 eV is the correction for the cell's size, mostly for the ions' polarisation beyond it. The motion and its forces are only those within the cell. By the forces that set off that motion, the phonons' mean energy is 32 meV. Any error in DD-RSH-CAM's gap passes into these energies. This isn't the light of a transition within Fe's own d or f shells, which wasn't calculated. This hybrid's light, as it's calculated here, wasn't checked against measurement. In r²SCAN a larger supercell with four k-points makes the relaxation energy 40% lower. If the defect's level is nearly degenerate, those four can hide a real Jahn–Teller distortion, and that cell's value may itself be too low. Neither cell's value is known to be right. This capture's own is the first cell's, so it and the distance, Huang–Rhys factor, barrier and emission that go with it can't be trusted. The zero-phonon line doesn't depend on it.", "Where Fe has a partly filled d or f shell, its levels are less sure, since its starting structures and spins come from semilocal functionals, and a hybrid too can misplace such a shell."]}, "run_times": ["HSE06 single point, with a search for lower states, in our DFT code, 2 runs (48 atoms): 212 to 932 s each on 8 vCPUs (AMD EPYC, Intel Xeon).", "HSE06 relaxation, with a search for lower states, in our DFT code, 7 runs (48 atoms): 198 to 1,788 s each on 8 vCPUs (AMD EPYC, Intel Xeon).", "HSE06 band edges of the host in our DFT code, 2 runs (4 atoms): 8 to 16 s each on 16 vCPUs (Intel Xeon).", "HSE06 relaxation of the host's own cell in our DFT code (4 atoms): 9 s on 8 vCPUs (AMD EPYC).", "DD-RSH-CAM single point, with a search for lower states, in our DFT code, 2 runs (48 atoms): 738 to 2,114 s each on 8 vCPUs (Intel Xeon).", "DD-RSH-CAM relaxation, with a search for lower states, in our DFT code, 7 runs (48 atoms): 225 to 10,905 s each on 8 vCPUs (AMD EPYC, Intel Xeon).", "DD-RSH-CAM band edges of the host in our DFT code, 2 runs (4 atoms): 8 to 19 s each on 16 vCPUs (AMD EPYC, Intel Xeon).", "DD-RSH-CAM relaxation of the host's own cell in our DFT code (4 atoms): 11 s on 8 vCPUs (AMD EPYC).", "HSE06 single point of a reference in our DFT code, 2 runs (1 atoms): 7 to 43 s each on 8 vCPUs (AMD EPYC).", "r²SCAN single point, with a search for lower states, in our DFT code, 3 runs (48 atoms): 42 to 178 s each on 8 vCPUs (AMD EPYC, Intel Xeon).", "r²SCAN single point of a reference in our DFT code, 2 runs (1 atoms): 3 to 4 s each on 8 vCPUs (AMD EPYC)."]}